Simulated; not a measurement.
{"formula": "C16H24Cl4CuN2", "space_group": "C2", "property": "orbital make-up of the electronic states", "method": {"name": "r²SCAN+rVV10, with Löwdin's projections of the states", "program": "our DFT code", "known_error": "In our tests on 61 crystals, our DFT code and VASP agreed within 0.05 eV on a centre and 1 point on a share nine times in ten, but another choice of orbitals often changes a share by 10 to 60% of itself, and typically moves a centre by 0.1 eV, or by 0.3 for an early metal's d and 0.7 for a metal's p."}, "notes": ["Our DFT code projects the states on free atoms' orbitals, made orthogonal by Löwdin's method, and our own script averages over energy, so counts and shares are approximate.", "A shell's centre is the mean energy of the middle 80% of its filled states, over all its element's atoms, and its marks are the means around their 10% and 90% points. Its count includes its share of the bonds, so a formally empty shell has one too.", "What a shell has below the lowest energy that is counted, as in the 2s bands of N, O and F, is left out, so its count can be short.", "Energies are from the valence-band top, and states are counted down to −12 eV. A shell may have gaps between its marks, so its centre is a mean and needn't be a level. Weight in a distant band can pull a mark far out, and the centre too.", "The shares of the highest filled and the lowest empty state are means over any states that are degenerate with them. Those within 0.3 eV can differ, since a flatter band nearby can outweigh that state.", "The rest of the states lies in shells that aren't named, such as most elements' outer s, or in no orbital, as between the atoms. Most metals' empty p shells aren't projected on, so their neighbours' counts and shares take in part of that weight.", "The remaining notes are on the crystal's structure and ground state.", "r²SCAN binds monovalent Cu in halides too weakly against divalent Cu and the metal, by 0.3 to 0.5 eV for each Cu atom in our tests against measurement. So it makes the real CuCl, CuBr and CuI unstable, and halides with less Cu too stable.", "Without a U, the gap in r²SCAN+rVV10 of a compound with moments on an open d shell can be several times too narrow.", "r²SCAN+rVV10 can choose the wrong magnetic order, or give one to a crystal that really has none."], "caution": "The crystal's structure or ground state is in some doubt; see the notes after the results.", "structure": {"cell": {"a": 10.096, "b": 7.135, "c": 13.676, "beta": 95.25}, "sites": [["N", "4c", 0.1578, 0.0113, 0.1363], ["H", "4c", -0.0056, 0.8247, 0.3449], ["H", "4c", 0.0207, 0.0655, 0.2366], ["H", "4c", 0.0189, 0.2391, 0.5946], ["H", "4c", 0.0861, 0.5813, 0.4615], ["H", "4c", 0.1143, 0.8833, 0.118], ["H", "4c", 0.1089, 0.4796, 0.7119], ["H", "4c", 0.12, 0.1062, 0.0842], ["H", "4c", 0.1279, 0.3659, 0.2118], ["H", "4c", 0.1699, 0.3002, 0.3355], ["H", "4c", 0.1714, 0.0381, 0.508], ["H", "4c", 0.2128, 0.7724, 0.7516], ["H", "4c", 0.2582, 1.0012, 0.1299], ["Cu", "2a", 0, 0.4488, 0], ["C", "4c", 0.1013, 0.8063, 0.3586], ["C", "4c", 0.1257, 0.2581, 0.6075], ["C", "4c", 0.129, 0.0664, 0.2381], ["C", "4c", 0.1525, 0.6701, 0.4242], ["C", "4c", 0.1765, 0.3946, 0.6731], ["C", "4c", 0.1817, 0.2632, 0.2595], ["C", "4c", 0.1861, 0.9198, 0.3095], ["C", "4c", 0.2108, 0.1456, 0.5586], ["Cl", "4c", 0.0323, 0.6602, 0.8828], ["Cl", "4c", 0.1233, 0.2285, 0.9313]], "relaxed_in": "r²SCAN+rVV10", "starting_structure": "a measured one from the Crystallography Open Database"}, "values": {"filled_shells": {"N 2p": {"electrons_per_atom": 3.9, "centre_eV": -7.8, "lower_mark_eV": -9.5, "upper_mark_eV": -4.3}, "H 1s": {"electrons_per_atom": 0.6, "centre_eV": -5.91, "lower_mark_eV": -9.9, "upper_mark_eV": -3.1}, "Cu 3d": {"electrons_per_atom": 9.4, "centre_eV": -2.01, "lower_mark_eV": -3.7, "upper_mark_eV": -0.6}, "C 2p": {"electrons_per_atom": 2.9, "centre_eV": -4.77, "lower_mark_eV": -9.3, "upper_mark_eV": -1.3}, "Cl 3p": {"electrons_per_atom": 5.6, "centre_eV": -1.79, "lower_mark_eV": -3.6, "upper_mark_eV": -0.7}}, "shares_within_0.3_eV_of_the_valence_band_top_percent": {"Cl 3p": 70, "Cu 3d": 26, "C 2p": 2, "the rest": 2}, "shares_within_0.3_eV_of_the_conduction_band_bottom_percent": {"Cu 3d": 51, "Cl 3p": 45, "C 2p": 1, "the rest": 3}, "shares_of_the_highest_filled_state_percent": {"Cl 3p": 70, "Cu 3d": 26, "C 2p": 2, "the rest": 2}, "shares_of_the_lowest_empty_state_percent": {"Cu 3d": 51, "Cl 3p": 44, "C 2p": 1, "the rest": 3}, "other_spins_edge_below_the_valence_band_top_eV": 0.39, "other_spins_edge_above_the_conduction_band_bottom_eV": 2.51, "top_and_bottom_have_opposite_spins": true}, "ground_state": {"method": "r²SCAN+rVV10", "program": "our DFT code", "energy_above_hull_meV_per_atom": 104, "magnetic_order": "ferromagnetic", "kind_of_order_is_decided_in_this_method": false}, "notes_on_the_results": {"notes": ["The remaining notes are on the crystal's structure and ground state.", "Its volume ends 7% smaller than in the measured structure from which it began. The calculation leaves out thermal and zero-point expansion.", "The magnetic order is undecided, since the lowest states are too close to rank with confidence.", "The gap depends on the order: in r²SCAN+rVV10 and on the same k-points, another state, with opposed spins and no net moment, has a gap that is 0.06 eV wider."]}, "run_times": {"this_property": ["Our DFT code, r²SCAN+rVV10 single point with density of states (47 atoms, 75 k-points, 400-point k-mesh for the density of states, spin-polarised): 3.6 min on 16 vCPUs (AMD EPYC)."]}}